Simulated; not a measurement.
{"formula": "Pb(AsF6)F", "space_group": "P-1", "property": "spin–orbit splittings at the band edges", "method": {"name": "r²SCAN with spin–orbit coupling", "program": "dft", "known_error": "In our tests on 11 semiconductors with no atom heavier than tellurium, r²SCAN's split-off energies were typically 5% under the measured ones (in Carrier and Wei, arXiv:cond-mat/0403409), while its gaps are usually too narrow, and its spin splittings have had only one test against measurement (Sakano et al., arXiv:1205.3005)."}, "notes": ["The bands, and so the gap, were made self-consistent with spin–orbit coupling, with no atom moved.", "The crystal has an inversion, which with time reversal keeps every level twofold, so no band's spins are split.", "Coordinates of k are in the reciprocal axes of the conventional cell.", "The remaining notes are on the crystal's structure and ground state.", "Without spin–orbit coupling, the gap in r²SCAN+rVV10 of a halide of Tl or Pb is typically about 10% too narrow.", "With spin–orbit coupling a gap in r²SCAN+rVV10 is usually too narrow, so it needn't be nearer the real one than the gap without."], "values": {"r²SCAN_gap_without_the_coupling_eV": 5.03, "r²SCAN_gap_with_the_coupling_eV": 4.9, "valence_top_at": "Γ", "conduction_bottom_at": "zone-boundary point k = (0, 0.5, −0.5)", "valence_spin_splitting_meV": 0, "valence_spin_splitting_coefficient_α_eV_Å": 0, "conduction_spin_splitting_meV": 0, "conduction_spin_splitting_coefficient_α_eV_Å": 0}, "structure": {"cell": {"a": 4.608, "b": 7.194, "c": 7.355, "alpha": 106.36, "beta": 101.82, "gamma": 90.48}, "sites": [["Pb", "2i", 0.1753, 0.3466, 0.2914], ["As", "2i", 0.3508, 0.1868, 0.7858], ["F", "2i", 0.0702, 0.063, 0.8395], ["F", "2i", 0.1261, 0.185, 0.563], ["F", "2i", 0.2106, 0.4062, 0.8941], ["F", "2i", 0.2807, 0.5753, 0.5892], ["F", "2i", 0.3684, 0.6877, 0.2668], ["F", "2i", 0.4266, 0.8002, 0.9886], ["F", "2i", 0.4831, 0.9678, 0.6798]], "relaxed_in": "r²SCAN+rVV10", "starting_structure": "a measured one from the Crystallography Open Database"}, "ground_state": {"method": "r²SCAN+rVV10", "program": "dft", "energy_above_hull_meV_per_atom": 0, "magnetic_order": "none"}, "notes_on_the_results": {"notes": ["Without the coupling, neither edge is a threefold level that lies clear of the other bands, so no split-off energy is given."]}, "run_times": {"this_property": ["r²SCAN single point (18 atoms, 45 k-points): 12 s on 4 vCPUs (AMD EPYC).", "r²SCAN single point (18 atoms, 200 k-points): 11 s on 16 vCPUs (AMD EPYC).", "r²SCAN single point with band energies, 3 runs (18 atoms, 45 k-points): from 7 s (bands at 30 k-points) to 11 s (bands at 170 k-points) on 16 vCPUs (AMD EPYC), summing to 27 s.", "r²SCAN+SOC single point with band energies (18 atoms, 45 k-points, with a search for the band edges over many further k-points): 15 s on 16 vCPUs (AMD EPYC).", "Together these used 15 vCPU-minutes."]}}